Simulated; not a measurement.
{"formula": "Rb2LiDyBr6", "space_group": "Fm-3m", "property": "Seebeck coefficient against doping and temperature", "of": {"carriers": "electrons"}, "method": {"name": "Boltzmann equation at a constant relaxation time, on HSE06's bands without spin–orbit coupling, as our own script fitted them to its levels and r²SCAN's", "program": "Our DFT code and BoltzTraP2 26.3.1", "known_error": "In our only tests with gaps over 1 eV in r²SCAN, on three oxides and TiCoSb, whose gaps reach 2.2 eV, it fell short of all 14 measured coefficients, typically by a third. Those tests were with spin–orbit coupling."}, "notes": ["BoltzTraP2 interpolated the bands from 59 k-points that symmetry leaves distinct, and misses further points near the edges by about 2 meV.", "Each mass is that of one parabolic band with as many electrons and the same conductivity or Seebeck coefficient.", "While one sign of carrier conducts, the coefficient depends on how the relaxation time changes with energy, and not on its length. The second set of values has scattering in proportion to the density of states, which in doped crystals missed measurements by more, nearly always falling short, and sometimes had the wrong sign.", "Doping only moves the Fermi level in the static crystal's bands, which is crude at 10²¹ per cm³. Phonon drag and polarons are left out, and whether the crystal can be so doped or so heated isn't calculated.", "The remaining notes are on the crystal's structure and ground state.", "Dy is calculated as trivalent, with its 4f electrons held in the core, so their moment and levels are left out. Its PAW file is pslibrary's, regenerated with an added f projector that was set by agreement with VASP.", "The gap in r²SCAN+rVV10 is usually too narrow, but the 4f levels that are left out, above all Pr's and Tb's, can really lie inside a wide gap, and make the real one narrower still."], "caution": "Some of these results are doubtful; see the notes after them.", "values": {"net_doping_per_cm3": [1e+18, 1e+19, 1e+20, 1e+21], "seebeck_coefficient_microvolt_per_K": {"300 K": [-647, -449, -258, -108], "600 K": [-748, -550, -353, -169], "900 K": [-794, -596, -398, -204]}, "seebeck_coefficient_with_scattering_by_density_of_states_microvolt_per_K": {"300 K": [-578, -381, -191, -52], "600 K": [-680, -482, -287, -116], "900 K": [-744, -546, -350, -168]}, "conductivity_over_relaxation_time_1e18_per_ohm_m_s": {"300 K": [0.02, 0.2, 1.9, 17], "600 K": [0.017, 0.17, 1.6, 15], "900 K": [0.014, 0.14, 1.4, 13]}, "fermi_level_above_the_conduction_band_bottom_eV": {"300 K": [-0.13, -0.07, 0.0, 0.09], "600 K": [-0.32, -0.2, -0.08, 0.06], "900 K": [-0.54, -0.36, -0.18, 0.02]}, "conductivity_mass_in_electron_masses": {"300 K": [1.4, 1.4, 1.5, 1.7], "600 K": [1.7, 1.7, 1.7, 1.9], "900 K": [2.0, 2.0, 2.0, 2.1]}, "seebeck_mass_in_electron_masses": {"300 K": [3.3, 3.3, 3.4, 3.9], "600 K": [3.6, 3.6, 3.6, 3.7], "900 K": [3.4, 3.4, 3.4, 3.3]}, "highest_power_factor_over_relaxation_time_1e10_W_per_m_K2_s": {"300 K": 20, "600 K": 43, "900 K": 55}, "doping_at_that_power_factor_per_cm3": {"300 K": 1e+21, "600 K": 1e+21, "900 K": 1e+21}, "seebeck_coefficient_at_that_power_factor_microvolt_per_K": {"300 K": -108, "600 K": -169, "900 K": -204}, "gap_of_these_bands_eV": 5.37}, "structure": {"cell": {"a": 10.848}, "sites": [["Rb", "8c", 0.25, 0.25, 0.25], ["Li", "4a", 0, 0, 0], ["Dy", "4b", 0.5, 0.5, 0.5], ["Br", "24e", 0.246, 0, 0]], "relaxed_in": "r²SCAN+rVV10", "starting_structure": "a measured one from the Crystallography Open Database"}, "ground_state": {"method": "r²SCAN+rVV10", "program": "our DFT code", "energy_above_hull_meV_per_atom": 11, "magnetic_order_without_4f_moments": "none"}, "notes_on_the_results": {"notes": ["The bands are r²SCAN's, corrected by a fit to HSE06's own levels at 51 k-points. Near the edges the fit misses a point that is left out of it by about 1 meV, on average.", "The bands have a gap of 5.37 eV, against a gap of 4.67 eV in r²SCAN. The 4f electrons of Dy are held in the core. That leaves out their moments, which would scatter the carriers, and their levels, which may lie in the gap and trap them.", "Within 0.3 eV of their bottom, the conduction bands have minima at Γ (one valley, shared by 3 bands) and at Γ (one valley, 0.15 eV higher).", "These bands leave out spin–orbit coupling, which our DFT code can't give with the PAW files that we made to hold 4f in the core. It would change the coefficient wherever it splits or moves a band's edge, and may well split the electrons', which several bands share. In VASP's r²SCAN, the bands have a gap of 4.54 eV with it, and a gap of 4.70 eV without.", "The highest power factor is sought among the dopings of 10¹⁷ to 10²¹ per cm³ that give the coefficient the carriers' own sign, and leave the Fermi level within 0.5 eV of the gap. At 300, 600 and 900 K it is still rising at one of those limits.", "The remaining notes are on the crystal's structure and ground state.", "The crystal's relaxation began in space group I4/mmm with 10 atoms in the primitive cell, and ended within 0.03 Å of the higher symmetry of space group Fm-3m."]}, "run_times": {"this_property": ["Our DFT code, r²SCAN single point, 2 runs (10 atoms): 7 s (3×3×3 k-mesh) and 12 s (5×5×5 k-mesh) on 4 vCPUs (Intel Xeon).", "Our DFT code, r²SCAN single point with band energies, 8 runs (10 atoms, 3×3×3 k-mesh): from 7 s (bands at 3 k-points) to 19 s (bands at 20 k-points) on 4 vCPUs (Intel Xeon), summing to 1.7 min.", "Gaussian-process model of a hybrid's correction to the bands, 3 runs: 1 s each on 4 vCPUs (AMD EPYC), summing to 3 s.", "Our DFT code, HSE06 single point with band energies, 2 runs (10 atoms, 16 k-points, light settings): 64 s (bands at 20 k-points) and 1.8 min (bands at 28 k-points) on 16 vCPUs.", "BoltzTraP2, band interpolation and Boltzmann transport (10 atoms, 13 bands, 59 irreducible k-points): 5 s on 4 vCPUs (AMD EPYC).", "BoltzTraP2, band interpolation and search for valleys (10 atoms, 13 bands, 59 irreducible k-points): 3 s on 4 vCPUs (AMD EPYC).", "Together these used 55 vCPU-minutes."]}}